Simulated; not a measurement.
{"formula": "LaRuIn5", "space_group": "P4/mmm", "property": "relaxed structure and formation energy", "method": {"name": "r²SCAN", "program": "dft", "known_error": "On alloys and other crystals with few anions or none in our tests, it missed measured formation enthalpies by 0.05 eV per atom and volumes by 1.5% on average. Its competing phases and elements may have used one too. Put on one zero, their energies agreed within 0.13 meV per atom in nine of ten, but about one magnetic run in fifty ended in another state."}, "notes": ["A learned potential took the relaxation's first steps, and DFT finished it. No distortion of lower symmetry was looked for, except any that an order of spins or orbitals brings, so the crystal may be unstable against one.", "The hull is built from a list of measured and predicted phases of these elements, in the same method. Most of those were relaxed by a learned potential and then loosely by DFT, which in a few left the potential's cell as it was.", "In our tests the cohesive energies of 22 transition metals missed by 0.4 eV per atom on average, and a compound carries its elements' errors in proportion.", "The states at the Fermi level are averaged over about 0.1 eV.", "A label such as In1 counts that element's sites, in the structure's order.", "The formation energy is relative to double hcp La, hcp Ru and tetragonal In.", "Our list of phases has no other structure of this formula, so none was compared."], "values": {"formation_energy_eV_per_atom": -0.435, "energy_above_hull_meV_per_atom": 3, "cohesive_energy_eV_per_atom": 3.61, "band_gap_eV": 0.0, "states_at_fermi_level_per_eV_per_atom": 0.37, "unenhanced_sommerfeld_coefficient_mJ_per_K2_per_mol_of_atoms": 0.86, "density_g_per_cm3": 7.96, "volume_Å3_per_atom": 24.27, "magnetic_order": "none", "dimensions_of_bonding": 3, "is_polar": false, "nearest_neighbours_Å": {"Ru–In": 2.77, "La–In": 3.32}, "neighbours": {"La": "12 In (4 at 3.32 and 8 at 3.35 Å)", "Ru": "8 In at 2.77 Å [cube]", "In1": "4 La at 3.32 Å and 8 In at 3.35 Å [cuboctahedron]", "In2": "2 Ru at 2.77 Å, 7 In (1 at 2.92, 4 at 3.32 and 2 at 3.35 Å) and 2 La at 3.35 Å"}, "shortest_distances_of_other_pairs_Å": {"La–Ru": 3.85}, "lowest_mixture_of_other_formulas": [{"formula": "La4RuIn12", "space_group": "Im-3m", "share_of_atoms": 0.607, "formation_energy_eV_per_atom": -0.57, "structure_is_by_analogy": true}, {"formula": "RuIn3", "space_group": "P4_2/mnm", "share_of_atoms": 0.381, "formation_energy_eV_per_atom": -0.243, "structure_is_from": "the Materials Project"}, {"formula": "Ru", "share_of_atoms": 0.012}], "energy_above_that_mixture_meV_per_atom": 3}, "structure": {"cell": {"a": 4.7, "c": 7.691}, "sites": [["La", "1a", 0, 0, 0], ["Ru", "1b", 0, 0, 0.5], ["In", "1c", 0.5, 0.5, 0], ["In", "4i", 0, 0.5, 0.3103]], "relaxed_in": "r²SCAN", "before_relaxation": {"source": "a calculated one from the Open Quantum Materials Database", "space_group": "P4/mmm", "cell": {"a": 4.704, "c": 7.717}, "sites": [["La", "1a", 0, 0, 0], ["Ru", "1b", 0, 0, 0.5], ["In", "1c", 0.5, 0.5, 0], ["In", "4i", 0, 0.5, 0.3085]]}}, "notes_on_the_results": {"notes": ["The relaxed crystal is itself among the listed phases, one from OQMD.", "No lower state came from starting with parallel or opposed spins."]}, "run_times": {"relaxation_and_ground_state": ["The learned potential PET-MAD, first guess at the structure, which DFT may not use (7 atoms): 16 s on 4 vCPUs (AMD EPYC).", "r²SCAN single point, 10 runs: from 5 s (7 atoms, 75 k-points, spin-polarised) to 40 s (14 atoms, 96 k-points, spin-polarised, light settings) on 4 vCPUs (AMD EPYC), summing to 3.0 min.", "r²SCAN relaxation (7 atoms, 216 k-points, 5 steps): 21 s on 4 vCPUs (AMD EPYC).", "r²SCAN single point with band energies (7 atoms, 294 k-points, bands at 144 k-points): 12 s on 4 vCPUs (AMD EPYC).", "Together these used 15 vCPU-minutes."]}}